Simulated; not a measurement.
{"formula": "YAuPb", "space_group": "F-43m", "property": "Seebeck coefficient against doping and temperature", "of": {"carriers": "holes"}, "method": {"name": "Boltzmann equation at a constant relaxation time, on r²SCAN's bands with spin–orbit coupling", "program": "The DFT code and BoltzTraP2 26.3.1", "known_error": "In our tests on six undoped semimetals at 300 K, it had the wrong sign in four, and missed the measured coefficients by 9 to 177 μV/K. In later tests with the DFT code on ScAs and WSi₂, whose bands overlap by over 1 eV, it had the right signs, and missed their small coefficients by up to 7 μV/K. Our only test on a doped crystal whose bands overlap by over 0.1 eV in r²SCAN was Cu₃SbSe₄, which is really a semiconductor, and there it missed measured coefficients by up to 340 μV/K."}, "notes": ["BoltzTraP2 interpolated the bands from 314 k-points that symmetry leaves distinct, and misses further points near the edges by about 1 meV.", "Each mass is that of one parabolic band with as many holes and the same conductivity or Seebeck coefficient. Those are of the holes alone, and count the undoped crystal's own among them.", "While one sign of carrier conducts, the coefficient depends on how the relaxation time changes with energy, and not on its length. The second set of values has scattering in proportion to the density of states, which in doped crystals missed measurements by more, nearly always falling short, and sometimes had the wrong sign. Among undoped semimetals it had the measured sign in CoSi, NbP, NbAs, TaAs and ScAs, but on r²SCAN's bands not in Fe₂VAl.", "Doping only moves the Fermi level in the static crystal's bands, which is crude at 10²¹ per cm³. Phonon drag and polarons are left out, and whether the crystal can be so doped or so heated isn't calculated."], "caution": "Some of these results are doubtful; see the notes after them.", "structure": {"cell": {"a": 6.796}, "sites": [["Y", "4a", 0, 0, 0], ["Au", "4c", 0.25, 0.25, 0.25], ["Pb", "4b", 0.5, 0.5, 0.5]], "relaxed_in": "r²SCAN", "starting_structure": "a measured one from the Crystallography Open Database"}, "values": {"net_doping_per_cm3": [1e+18, 1e+19, 1e+20, 1e+21], "seebeck_coefficient_microvolt_per_K": {"300 K": [-27, -22, 29, 21], "600 K": [-38, -33, 13, 41], "900 K": [-49, -45, -8, 61]}, "seebeck_coefficient_with_scattering_by_density_of_states_microvolt_per_K": {"300 K": [55, 57, 48, -3], "600 K": [41, 42, 46, 0], "900 K": [30, 31, 37, 5]}, "conductivity_over_relaxation_time_1e18_per_ohm_m_s": {"300 K": [9.0, 8.9, 9.5, 45], "600 K": [13, 13, 13, 44], "900 K": [18, 18, 18, 44]}, "undoped_seebeck_coefficient_microvolt_per_K": {"300 K": -28, "600 K": -38, "900 K": -49}, "undoped_seebeck_coefficient_with_scattering_by_density_of_states_microvolt_per_K": {"300 K": 55, "600 K": 41, "900 K": 30}, "undoped_conductivity_over_relaxation_time_1e18_per_ohm_m_s": {"300 K": 9.0, "600 K": 13, "900 K": 18}, "undoped_carriers_of_each_sign_per_cm3": {"300 K": 6.7e+19, "600 K": 1e+20, "900 K": 1.5e+20}, "fermi_level_below_the_valence_band_top_eV": {"300 K": [0.11, 0.12, 0.16, 0.54], "600 K": [0.13, 0.13, 0.17, 0.53], "900 K": [0.15, 0.15, 0.19, 0.52]}, "conductivity_mass_in_electron_masses": {"300 K": [0.34, 0.34, 0.37, 0.63], "600 K": [0.39, 0.39, 0.41, 0.63], "900 K": [0.44, 0.44, 0.45, 0.64]}, "seebeck_mass_in_electron_masses": {"300 K": [0.47, 0.47, 0.48, 0.69], "600 K": [0.49, 0.49, 0.5, 0.69], "900 K": [0.52, 0.52, 0.53, 0.7]}, "highest_power_factor_over_relaxation_time_1e10_W_per_m_K2_s": {"300 K": 2.2, "600 K": 7.6, "900 K": 16}, "doping_at_that_power_factor_per_cm3": {"300 K": 2e+20, "600 K": 1e+21, "900 K": 1e+21}, "seebeck_coefficient_at_that_power_factor_microvolt_per_K": {"300 K": 39, "600 K": 41, "900 K": 61}, "overlap_of_these_bands_eV": 0.12}, "ground_state": {"method": "r²SCAN", "program": "dft", "energy_above_hull_meV_per_atom": 0, "magnetic_order": "none"}, "notes_on_the_results": {"notes": ["The undoped crystal's own electrons and holes change the coefficient by 10 μV/K or more up to 10²⁰ per cm³ at 300 K, up to 10²⁰ at 600 K and up to 10²⁰ at 900 K, and the second set's often at heavier doping and lower temperature too. Those values, of which some even have their sign reversed, hang on the overlap, and on giving electrons and holes the same relaxation time. r²SCAN can close a real gap. HSE06 gives these bands no gap.", "The bands have an overlap of 0.12 eV, against a gap or overlap of under 0.05 eV without spin–orbit coupling. A narrow gap or an overlap can change much with the method, and these results with it.", "Within 0.3 eV of their top, the valence bands have maxima at Γ (one valley).", "If the real crystal has a gap, even HSE06 may leave it too narrow or closed, since the structure was relaxed without one, which can move the bonds that set it.", "The undoped values hang on the overlap, and the coefficient above all on the assumption that electrons and holes have the same relaxation time. At 300, 600 and 900 K the two sets disagree even in its sign, so the bands alone don't settle it.", "The highest power factor is sought among the dopings of 10¹⁷ to 10²¹ per cm³ that give the coefficient the carriers' own sign, and leave the Fermi level within 0.5 eV of the overlap. At 600 and 900 K it is still rising at one of those limits. At 300, 600 and 900 K its coefficient is under 100 μV/K in size, so the carriers' own conduction of heat would leave a poor thermoelectric.", "The remaining notes are on the crystal's structure and ground state.", "The ground state's bands, in r²SCAN, touch or overlap only slightly, and that functional can close a real gap.", "Spin–orbit coupling takes the ground state's density of states at the Fermi level from 0.03 to 0.07 per eV per atom."]}, "run_times": {"this_property": ["r²SCAN+SOC single point with band energies, 3 runs (3 atoms, 9×9×9 k-mesh): from 13 s (bands at 97 k-points) to 38 s (bands at 94 k-points) on 4 vCPUs, summing to 75 s.", "r²SCAN+SOC single point with band energies (3 atoms, 9×9×9 k-mesh, bands at 130 k-points): 17 s on 16 vCPUs (Intel Xeon).", "BoltzTraP2, band interpolation and Boltzmann transport (3 atoms, 10 bands, 314 irreducible k-points): 21 s on 4 vCPUs (AMD EPYC).", "BoltzTraP2, band interpolation and search for valleys (3 atoms, 10 bands, 314 irreducible k-points): 22 s on 4 vCPUs (AMD EPYC).", "Together these used 12 vCPU-minutes."]}}